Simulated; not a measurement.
{"formula": "Pd3Au5", "space_group": "Cmmm", "property": "relaxed structure and formation energy", "method": {"name": "r²SCAN", "program": "dft", "known_error": "On alloys and other crystals with few anions or none in our tests, it missed measured formation enthalpies by 0.05 eV per atom and volumes by 1.5% on average. Its competing phases and elements may have used any of our builds. Put on one zero, their energies agreed within 0.13 meV per atom in nine of ten, but about one magnetic run in fifty ended in another state."}, "notes": ["A learned potential took the relaxation's first steps, and DFT finished it. No distortion of lower symmetry was looked for, except any that an order of spins or orbitals brings, so the crystal may be unstable against one.", "The values with spin–orbit coupling rest on a further run, with no atom moved. All the others leave it out.", "The hull is built from a list of measured and predicted phases of these elements, in the same method. Most of those were relaxed by a learned potential and then loosely by DFT, which in a few left the potential's cell as it was.", "In our tests the cohesive energies of 22 transition metals missed by 0.4 eV per atom on average, and a compound carries its elements' errors in proportion.", "The states at the Fermi level are averaged over about 0.1 eV.", "A label such as Pd1 counts that element's sites, in the structure's order.", "The formation energy is relative to fcc Pd (ferromagnetic in r²SCAN, unlike the real metal; the moments lower that metal by about 10 meV per Pd atom) and fcc Au.", "Our list of phases has no other structure of this formula, so none was compared."], "values": {"formation_energy_eV_per_atom": -0.097, "energy_above_hull_meV_per_atom": 10, "cohesive_energy_eV_per_atom": 3.77, "band_gap_eV": 0.0, "states_at_fermi_level_per_eV_per_atom": 0.33, "unenhanced_sommerfeld_coefficient_mJ_per_K2_per_mol_of_atoms": 0.78, "density_g_per_cm3": 16.42, "volume_Å3_per_atom": 16.49, "magnetic_order": "none", "formation_energy_with_spin_orbit_eV_per_atom": -0.106, "band_gap_with_spin_orbit_eV": 0.0, "states_at_fermi_level_with_spin_orbit_per_eV_per_atom": 0.34, "dimensions_of_bonding": 3, "is_polar": false, "nearest_neighbours_Å": {"Pd–Au": 2.81, "Au–Au": 2.85}, "neighbours": {"Pd1": "8 Au (4 at 2.81 and 4 at 2.85 Å) and 4 Pd at 2.90 Å [cuboctahedron]", "Pd2": "10 Au (2 at 2.82, 4 at 2.84 and 4 at 2.87 Å) and 2 Pd at 2.90 Å [cuboctahedron]", "Au1": "8 Au (4 at 2.85 and 4 at 2.88 Å) and 4 Pd at 2.87 Å [cuboctahedron]", "Au2": "6 Pd (4 at 2.84 and 2 at 2.85 Å) and 6 Au (2 at 2.85 and 4 at 2.88 Å) [cuboctahedron]", "Au3": "6 Pd (2 at 2.81, 2 at 2.82 and 2 at 2.87 Å) and 6 Au at 2.88 Å [cuboctahedron]"}, "lowest_mixture_of_other_formulas": [{"formula": "Pd4Au7", "space_group": "P-1", "share_of_atoms": 0.917, "formation_energy_eV_per_atom": -0.107, "structure_is_by_analogy": true}, {"formula": "PdAu", "space_group": "I4_1/amd", "share_of_atoms": 0.083, "formation_energy_eV_per_atom": -0.111, "structure_is_from": "our own calculations"}], "energy_above_that_mixture_meV_per_atom": 10}, "structure": {"cell": {"a": 7.935, "b": 8.164, "c": 4.072}, "sites": [["Pd", "2a", 0, 0, 0], ["Pd", "4j", 0, 0.2522, 0.5], ["Au", "2b", 0.5, 0, 0], ["Au", "4e", 0.25, 0.25, 0], ["Au", "4h", 0.2435, 0, 0.5]], "relaxed_in": "r²SCAN", "before_relaxation": {"source": "a calculated one from the Alexandria database", "space_group": "Cmmm", "cell": {"a": 8.155, "b": 8.208, "c": 4.054}, "sites": [["Pd", "2a", 0, 0, 0], ["Pd", "4j", 0, 0.2506, 0.5], ["Au", "2b", 0.5, 0, 0], ["Au", "4e", 0.25, 0.25, 0], ["Au", "4h", 0.2443, 0, 0.5]]}}, "notes_on_the_results": {"notes": ["The relaxed crystal is itself among the listed phases, one from Alexandria.", "No lower state came from starting with parallel or opposed spins."]}, "run_times": {"relaxation_and_ground_state": ["The learned potential PET-MAD, first guess at the structure, which DFT may not use (8 atoms): 9 s on 4 vCPUs (Intel Xeon).", "r²SCAN single point, 11 runs: from 10 s (8 atoms, 216 k-points, light settings) to 38 s (16 atoms, 108 k-points, spin-polarised, light settings) on 4 vCPUs (AMD EPYC), summing to 3.5 min.", "r²SCAN single point, 2 runs (16 atoms, spin-polarised, light settings): 13 s (108 k-points) and 20 s (160 k-points) on 16 vCPUs (AMD EPYC).", "r²SCAN relaxation (8 atoms, 300 k-points, 7 steps): 11 s on 16 vCPUs (AMD EPYC).", "r²SCAN single point with band energies (8 atoms, 350 k-points, bands at 274 k-points): 12 s on 16 vCPUs (AMD EPYC).", "r²SCAN single point with density of states (8 atoms, 175 k-points, 1,400-point k-mesh for the density of states): 11 s on 16 vCPUs (AMD EPYC).", "r²SCAN+SOC single point with density of states (8 atoms, 175 k-points, 1,400-point k-mesh for the density of states): 32 s on 16 vCPUs (AMD EPYC).", "Together these used 41 vCPU-minutes."]}}